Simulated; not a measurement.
{"property": "capture of carriers at a defect's level", "host": "wurtzite AlN", "formula": "AlN", "space_group": "P6_3mc", "defect": "an interstitial H next to an interstitial N", "symbol": "H_i–N_i", "level": "(+2/+1)", "series": ["Capture at the levels of H_i–N_i in wurtzite AlN", "Capture at the (+2/+1) level of H_i in wurtzite AlN, alone and with a neighbouring defect", "Capture at the (+2/+1) level of N_i in wurtzite AlN, alone and with a neighbouring defect"], "method": "Every value is calculated by DFT, and not measured, in our plane-wave PAW DFT code. Each is under its method's name: the screened hybrid HSE06; DD-r²SCAN, which is r²SCAN with a share of 1/ε∞ = 0.236 of unscreened exact exchange; the middle-range hybrid HISS; or plain r²SCAN, whose gap is too narrow. The cell has 160 sites, on r²SCAN's lattice, with one mean-value k-point and smooth cutoffs centred on 480 eV (HSE06 and HISS) and 510 eV (DD-r²SCAN and r²SCAN). Each charge's start came from a search of many sites, shapes and spins in r²SCAN and HSE06, on an earlier build. HSE06 relaxed those starts. To find two states that a downhill path joins, one charge's structure is then given the other charge and relaxed. Each method relaxed both states at those spins, and followed each along the line through the minima, with closed shells kept unpolarised. Lower electronic states were searched for at both minima's structures, and not at the other points. The points take a looser SCF tolerance than the default, which moved a test's energy by under 0.2 meV. Where the carrier leaves its orbital on the defect, the difference of the two curves is extended as a straight line. Levels have Kumagai and Oba's correction (Phys. Rev. B 89, 195205), and count from that method's own band edges. The ions beyond the cell are added, as a second vibration that a point charge displaces, to the relaxation energies, Huang–Rhys factors, light, barriers and cross-sections. Cross-sections follow Alkauskas, Yan and Van de Walle (Phys. Rev. B 90, 075202), on each method's anharmonic curves. All take HSE06's electron–phonon coupling with the bands within 26 meV of the edge, uncorrected for the cell's charge, and a point charge's Sommerfeld factor at HSE06's harmonic mean mass. That analysis is by our own code. There is no spin–orbit coupling, dispersion term, vibrational entropy or narrowing of the gap by vibrations.", "lab_check": {"result": "This kind missed most of the marks that were set before it was compared with measurements. Only its levels passed. The figures are HSE06's, mostly for Si, Ge and GaN, and no gate oxide or silicon nitride was checked.", "levels": "Passed in HSE06 and DD-r²SCAN, and missed in the other two. 55 of 57 were found, and missed by 0.13 eV on average (10% of the gap), and by up to 0.67. DD-r²SCAN's missed by 0.13, HISS's by 0.18 and r²SCAN's by 0.28. Differences within a host missed by 0.14 eV, which is 90% of their mean size, though those over 0.2 eV had the right sign in 93% of pairs. The only three in oxides (Ga₂O₃ and ZnO) were all about 0.4 eV too shallow (34 to 71% of their depth). HSE06's gaps of GaN and AlN are 8% too narrow, and the other hybrids' 5 to 16% too wide. Oxides' gaps may be further off.", "relaxation_energies": "Missed. 20 were too large by 0.17 eV on average (53% of the measured mean), as an offset and not a factor, and the other hybrids' were larger still. In GaN about 0.07 eV of that comes from how the measured ones are defined. Changes within a host were good to 28%, and those over 0.1 eV had the right sign in 96% of pairs. Ten phonon energies were 37% too low, largely as they leave out the ions beyond the cell.", "light": "Missed. All 16 energies were too low, by 0.45 eV on average (17%; DD-r²SCAN's missed by 12% and HISS's by 11%) and by up to 1.3 in ZnO, though changes over 0.2 eV within a host all had the right sign. Ten widths in GaN were within 11% on average, but their order was unreliable.", "cross_sections": "Missed badly. 30 of 44 got a value. The 16 that release under three times their relaxation energy were off by a median factor of 10, and by up to 10⁵. The other 14 were off by a median factor of about 6,000, and by up to 10¹⁰ or more, nearly all too low, as were all 7 at attractive centres.", "barriers": "Missed. The cross-sections' own had a value for only 11, which missed by 0.02 eV on average, or as much as their size. Of the 16 classical barriers on the curves, 8 were under 0.1 eV, and the rest were 0.12 to 2.3 eV. So a high barrier or a small cross-section here doesn't show that the real capture is slow."}, "known_error": "A random sample, of 69 levels of 25 defects, was repeated in HSE06 in a cell about twice as large, at one k-point. In gaps over 2 eV the levels moved by 0.3% of the gap on average, the relaxation energies by 1.5% of their mean and the barriers by 5% of theirs. In narrower gaps those were 1.3%, 7% and 27%, the last mostly in a few cases. Cross-sections typically moved under twofold, but at worst by over 10⁵ (in Ge). By the later, fuller set of those repeats, about one in nine distances between the minima, and one in seven Huang–Rhys factors, moved by 10% or more. Searching 26 crossings in all coordinates changed their barriers by about 20% of their mean, and lowered 5 by over 0.1 eV. In a small cell, VASP's HSE06 repeated 172 sums of the two relaxation energies to 0.3% of their mean in the wider gaps, and to 0.5% in the narrower. In one more it ended in another electronic state, and was 55% higher. A barrier that rests on an extended curve is rough. Searching 61 defects again, with three times the random moves, found a lower state at 7 of their 183 stable charges (4%).", "definitions": "Q is the mass-weighted distance along the straight line from the higher charge's minimum (x = 0) to the lower's (x = 1). A charge's relaxation energy is its energy at the other's structure above its own minimum. Its phonon energy is from the cell's curvature along Q about that minimum, and its Huang–Rhys factor counts the phonons in its relaxation. A barrier on the curves is the least classical energy at which the two states meet, with the carrier at its band's edge. Tunnelling or a crossing off the line can make a real activation energy far lower, and a repulsive centre's field adds to it. Marcus's is (released − λ)²/4λ, for the mean relaxation energy λ, where the two are within twofold. A capture is inverted if it releases more than the final charge's relaxation energy. Light's energies are vertical ones, between the level and that band's edge. They're given where they lie in the gap and both charges keep the carrier on the defect, and don't show that it glows. A width is at half height, for a Gaussian. It takes one vibration along the line for all those in the cell, and so is narrower than they would give wherever soft and stiff ones both take part. A cross-section is for direct capture by many phonons alone, into one final structure, and is the coefficient over √(3kT/m), with the density-of-states mass. It leaves out capture through excited or hydrogen-like states, other vibrations, Auger capture and light, so a real one can be far larger. The carrier is taken to be in its band, though many oxides trap holes by themselves. A host's atom between the sites, with an empty site beside it, has sometimes just swung aside by about 1 Å, with its bonds whole. A small v is a vacancy.", "notes_with_values_in_HSE06_unless_they_name_another_method": ["Some of these results are doubtful; see the notes after them."], "band_gap_eV": {"HSE06": 5.59, "DD-r²SCAN": 6.65, "HISS": 6.62, "r²SCAN": 4.91}, "level_above_valence_band_eV": {"HSE06": 0.43, "DD-r²SCAN": 0.71, "HISS": 0.67, "r²SCAN": -0.08}, "distance_between_the_minima_u½Å": {"HSE06": 2.45, "DD-r²SCAN": 2.52, "HISS": 2.59, "r²SCAN": 2.12}, "longest_move_of_an_atom_Å": {"HSE06": 0.34, "DD-r²SCAN": 0.36, "HISS": 0.37, "r²SCAN": 0.3}, "part_of_each_relaxation_energy_from_ions_beyond_the_cell_eV": 0.2, "states": [{"charge": 2, "net_spin_μB": 0, "structure_in_HSE06": "One H lies between the sites, with 1 N at 1.03 Å. One N lies 0.72 Å from a 4-fold site of N, with 1 H at 1.03 Å, 1 N at 1.24 Å and 1 Al at 1.91 Å. Those two atoms are 1.03 Å apart. Of the host's other atoms, these have drawn together: Al–N from 3.08 to 2.18 Å. Of the host's other atoms, these have drawn apart: Al–N from 1.90 to 2.91 Å and Al–N from 1.89 to 2.76 Å.", "relaxation_energy_eV": {"HSE06": 0.96, "DD-r²SCAN": 1.04, "HISS": 1.21, "r²SCAN": 0.66}, "phonon_energy_meV": {"HSE06": 36, "DD-r²SCAN": 37, "HISS": 39, "r²SCAN": 32}, "Huang_Rhys_factor": {"HSE06": 23.0, "DD-r²SCAN": 24.0, "HISS": 28.0, "r²SCAN": 16.0}}, {"charge": 1, "net_spin_μB": 1, "structure_in_HSE06": "One H lies between the sites, with 1 N at 1.03 Å. One N lies 0.72 Å from a 4-fold site of N, with 1 H at 1.03 Å, 1 N at 1.34 Å and 2 Al at 1.90 to 1.93 Å. Those two atoms are 1.03 Å apart. Of the host's other atoms, these have drawn apart: Al–N from 1.90 to 2.72 Å and Al–N from 1.89 to 2.65 Å.", "relaxation_energy_eV": {"HSE06": 1.44, "DD-r²SCAN": 1.55, "HISS": 1.64, "r²SCAN": 1.19}, "phonon_energy_meV": {"HSE06": 55, "DD-r²SCAN": 57, "HISS": 58, "r²SCAN": 54}, "Huang_Rhys_factor": {"HSE06": 24.0, "DD-r²SCAN": 26.0, "HISS": 27.0, "r²SCAN": 20.0}}], "electron_capture": {"reaction": "H_i–N_i(+2) + e⁻ → H_i–N_i(+1)", "centre": "attractive", "energy_released_eV": {"HSE06": 5.16, "DD-r²SCAN": 5.93, "HISS": 5.94, "r²SCAN": 4.99}, "barrier_on_the_curves_eV": {"HSE06": "over 2.5", "DD-r²SCAN": "over 2.5", "HISS": "over 2.5", "r²SCAN": "over 2.5"}, "Marcus's_barrier_eV": {"HSE06": "over 2.5", "DD-r²SCAN": "over 2.5", "HISS": "over 2.5", "r²SCAN": "over 2.5"}, "emitted_light_eV": {"HSE06": 3.72, "DD-r²SCAN": 4.39, "HISS": 4.3, "r²SCAN": 3.8}, "its_width_at_0_K_eV": {"HSE06": 0.58, "DD-r²SCAN": 0.59, "HISS": 0.59, "r²SCAN": 0.59}, "doubts_on_the_cross_section": "In HSE06 the capture releases over three times its relaxation energy, where one vibration gives far too little, and other routes usually take over. An attractive centre often captures much faster through its hydrogen-like states.", "direct_multiphonon_cross_section_at_300_K_cm²": {"HSE06": "under 1e-24", "DD-r²SCAN": "under 1e-24", "HISS": "under 1e-24", "r²SCAN": "under 1e-24"}, "in_HSE06": {"coupling_eV_per_u½Å": 0.034, "coupling_taken_at": "H_i–N_i(+1)", "Sommerfeld_factor_at_300_K": 22.0}}, "hole_capture": {"reaction": "H_i–N_i(+1) + h⁺ → H_i–N_i(+2)", "centre": "repulsive", "energy_released_eV": {"HSE06": 0.43, "DD-r²SCAN": 0.71, "HISS": 0.67, "r²SCAN": -0.08}, "barrier_on_the_curves_eV": {"DD-r²SCAN": 0.04, "HISS": 0.09}, "Marcus's_barrier_eV": {"HSE06": 0.12, "DD-r²SCAN": 0.06, "HISS": 0.1, "r²SCAN": 0.28}, "absorbed_light_that_frees_the_carrier_eV": {"HSE06": 1.87, "DD-r²SCAN": 2.26, "HISS": 2.31, "r²SCAN": 1.1}, "doubts_on_the_cross_section": "With the coupling at H_i–N_i(+1) instead, HSE06 gives 9.2e-23 cm².", "direct_multiphonon_cross_section_at_300_K_cm²": {"HSE06": 8.2e-21, "DD-r²SCAN": 1e-19, "HISS": 1.8e-20, "r²SCAN": 5.9e-24}, "its_range_among_the_hybrids_in_decades": 1.1, "in_HSE06": {"coupling_eV_per_u½Å": 0.0041, "coupling_taken_at": "H_i–N_i(+2)", "Sommerfeld_factor_at_300_K": 0.0011, "coefficient_at_300_K_cm³_per_s": 7.7e-14, "cross_section_cm²": {"150 K": 4.3e-22, "450 K": 4.1e-20}, "its_activation_energy_near_300_K_eV": 0.11}}, "agreement_between_methods": {"the_level_lies": {"in the gap's lower half": "HSE06, DD-r²SCAN and HISS", "outside the gap": "r²SCAN"}, "the_lower_barrier_on_the_curves_is": {"the hole's": "HSE06, DD-r²SCAN, HISS and r²SCAN"}, "the_electron's_capture_is": {"inverted": "HSE06, DD-r²SCAN, HISS and r²SCAN"}, "the_hole's_capture_is": {"not inverted": "HSE06, DD-r²SCAN, HISS and r²SCAN"}, "range_of_λ_among_the_hybrids_as_percent_of_its_mean": 17}, "atoms_in_HSE06": {"orbital_that_takes_the_carrier": "By Löwdin's projections at x = 0.5 and one k-point, which can make like atoms differ, it has 46% on N2 (mostly p) and 26% on N1 (mostly p), and 3% on the half of the atoms that is furthest from the defect.", "bonds_and_near_distances_that_change_most_Å_from_+2_to_+1": ["Al4–N1 2.427 → 1.928", "Al4–N5 2.182 → 2.638", "Al5–Al4 2.633 → 2.845", "Al4–Al7 2.627 → 2.824", "Al4–Al6 2.637 → 2.820", "N1–N2 1.236 → 1.339"], "columns": "atom | place at x = 0, in Å from the defect's middle | move to x = 1, in Å | moments at x = 0 and 1, in μB | Bader charges likewise", "nearest_atoms": ["H1 | -0.49 -0.04 -0.15 | 0.03 0.02 0.05 | 0.00 0.01 | 0.37 0.34", "N1 | 0.49 0.04 0.15 | 0.06 0.07 -0.14 | 0.00 0.19 | -0.72 -1.12", "N2 | 0.70 1.14 0.68 | 0.02 0.04 0.13 | 0.00 0.54 | -0.82 -1.07", "Al1 | 0.81 -1.58 1.12 | -0.03 0.12 -0.06 | 0.00 0.03 | 2.48 2.48", "N3 | -2.32 0.66 0.45 | 0.01 0.00 0.02 | 0.00 0.00 | -2.46 -2.46", "N4 | -0.82 -2.13 0.45 | -0.01 0.00 -0.01 | 0.00 0.01 | -2.44 -2.46", "Al2 | -1.04 1.81 1.15 | 0.05 -0.04 0.06 | 0.00 0.02 | 2.48 2.48", "Al3 | -2.37 0.65 -1.48 | 0.02 0.00 0.01 | 0.00 0.00 | 2.48 2.48", "Al4 | 0.76 0.63 -2.18 | 0.01 -0.07 0.34 | 0.00 0.03 | 2.48 2.49", "Al5 | -0.89 1.59 -4.00 | 0.06 -0.04 0.02 | 0.00 0.00 | 2.48 2.48", "Al6 | 0.76 -1.27 -4.02 | 0.00 0.04 -0.01 | 0.00 0.00 | 2.48 2.49", "N5 | 0.76 0.64 -4.37 | 0.00 -0.01 -0.12 | 0.00 0.00 | -2.51 -2.49", "Al7 | 2.40 1.59 -4.00 | -0.06 -0.04 0.02 | 0.00 0.00 | 2.48 2.48"]}, "curves_in_HSE06": {"columns": "x | Q in u½Å | the cell's energy in eV above its own minimum, of H_i–N_i(+2) | of H_i–N_i(+1). Brackets mark a point that the curve leaves out, as one charge's electrons are changing their state there or before it, and a dash one that wasn't obtained.", "points": ["-1.25 | -3.05 | 2.681 | 5.681", "-1.00 | -2.44 | 1.464 | 4.234", "-0.72 | -1.76 | 0.653 | 3.098", "-0.42 | -1.02 | 0.189 | 2.189", "0.00 | 0.00 | 0.000 | 1.242", "0.25 | 0.61 | 0.053 | 0.778", "0.50 | 1.22 | 0.197 | 0.393", "0.75 | 1.83 | 0.426 | 0.113", "1.00 | 2.45 | 0.763 | 0.000", "1.29 | 3.15 | 1.390 | 0.216", "1.47 | 3.59 | (1.997) | 0.642", "1.65 | 4.04 | (2.934) | 1.452", "1.82 | 4.46 | (4.210) | 2.662"]}, "host_crystal": {"primitive_cell_Å": ["3.1071 0.0000 0.0000", "-1.5536 2.6908 0.0000", "0.0000 0.0000 4.9789"], "supercell_matrix": [[-4, 0, 0], [1, -2, 2], [2, 5, 0]], "nearest_image_Å": 12.4, "means_over_directions_in_r²SCAN": {"optical_permittivity": 4.24, "static_permittivity": 8.23, "mean_longitudinal_optical_phonon_meV": 113}, "masses_of_one_band_and_valley_in_HSE06": {"electron": {"density_of_states": 0.3, "harmonic_mean": 0.3}, "hole": {"density_of_states": 1.6, "harmonic_mean": 0.64}}}, "notes_on_the_results": {"notes_with_values_in_HSE06_unless_they_name_another_method": ["In the search for starts this pair at +2 lay above its separated parts at every Fermi level, so there it isn't bound, and would last only while they can't move.", "In r²SCAN the level lies outside the gap, so one of the two charges would give up its carrier to a band."]}, "run_times": ["HSE06 relaxation and search for lower electronic states in our DFT code, 3 runs (162 atoms): 18 to 27 s each on one H100.", "HSE06 in our DFT code: both charges' relaxations, the points of both curves, and the searches for lower electronic states (162 atoms): 127 s on one H100.", "HSE06 relaxation of the perfect supercell, and band edges in the primitive cell, in our DFT code (160 atoms): 16 s on one H200.", "HSE06 electron–phonon couplings with the band edges in our DFT code (162 atoms): 76 s on one H100.", "DD-r²SCAN in our DFT code: both charges' relaxations, the points of both curves, and the searches for lower electronic states (162 atoms): 153 s on one H100.", "DD-r²SCAN relaxation of the perfect supercell, and band edges in the primitive cell, in our DFT code (160 atoms): 17 s on one H200.", "HISS in our DFT code: both charges' relaxations, the points of both curves, and the searches for lower electronic states (162 atoms): 177 s on one H100.", "HISS relaxation of the perfect supercell, and band edges in the primitive cell, in our DFT code (160 atoms): 34 s on one H200.", "r²SCAN in our DFT code: both charges' relaxations, the points of both curves, and the searches for lower electronic states (162 atoms): 628 s on 32 vCPUs (AMD EPYC 9755).", "r²SCAN relaxation of the perfect supercell, and band edges in the primitive cell, in our DFT code (160 atoms): 12 s on one H200."]}